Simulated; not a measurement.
{"formula": "HgCoPuO6", "space_group": "P-31c", "property": "band gap", "method": {"name": "HSE06, without phonons or spin–orbit coupling", "program": "dft", "known_error": "We have no test on such magnets, and in our tests on four magnetic dioxides of actinides HSE06 missed the measured gap by 0.3 eV on average."}, "notes": ["If this gap lies between the filled and the empty d levels of Co, HSE06 may overstate it, since in pyrite it sets such levels over 1 eV farther apart than GW does (Zhang and Jiang, 2021, Front. Chem. 9, 747972).", "HSE06 with spin–orbit coupling isn't set up here for magnets.", "Spin–orbit coupling, which is left out, splits a partly filled f shell, and may change this gap markedly.", "The remaining notes are on the crystal's structure and ground state.", "A partly filled 5f shell has several states in r²SCAN, and a calculation can end in one that is up to 0.1 eV per atom above the lowest, with another gap and another ranking of the magnetic orders.", "r²SCAN puts the filled 5f levels of plutonium too high and the empty ones too low, so the real gap may be much wider than r²SCAN's, as it was by 1.5 to 2 eV in our tests of three dioxides.", "The ground state's two gaps alone don't show whether spin–orbit coupling has inverted the bands.", "r²SCAN+U can choose the wrong magnetic order, or give one to a crystal that really has none."], "caution": "The crystal's structure or ground state is in some doubt; see the notes after the results.", "structure": {"cell": {"a": 5.119, "c": 10.027}, "sites": [["Hg", "2b", 0, 0, 0], ["Co", "2c", "1/3", "2/3", 0.25], ["Pu", "2d", "2/3", "1/3", 0.25], ["O", "12i", 0.0142, 0.3677, 0.1434]], "relaxed_in": "r²SCAN+U (U = 2.3 eV on Co)", "starting_structure": "a calculated one from the Alexandria database"}, "values": {"band_gap_eV": 2.01, "gap_type": "direct", "valence_top_at": "Γ", "conduction_bottom_at": "Γ", "least_direct_gap_eV": 2.01, "band_gap_with_spin_orbit_eV": null, "sizes_of_the_largest_moments_within_atomic_spheres_μB": {"Pu": 1.39, "O": 0.1}}, "ground_state": {"method": "r²SCAN+U", "program": "dft", "energy_above_hull_meV_per_atom": 102, "band_gap_eV": 0.9, "band_gap_with_spin_orbit_eV": 0.59, "magnetic_order": "antiferromagnetic", "kind_of_order_is_decided_in_this_method": false}, "notes_on_the_results": {"notes": ["The remaining notes are on the crystal's structure and ground state.", "The ground state's moments on plutonium are the spins alone, without the orbital moments that spin–orbit coupling brings. The real moments on plutonium, and their order, may be quite different, or they may vanish.", "The magnetic order is undecided, since the lowest states are too close to rank with confidence.", "The gap depends on the order: in r²SCAN+U and on the same k-points, another state, with a net moment of 1.0 μB per formula unit, has a gap that is 0.07 eV narrower."]}, "run_times": {"this_property": ["HSE06 single point, 2 runs (18 atoms, 32 k-points, spin-polarised): 2.1 to 2.5 min each on 16 vCPUs (Intel Xeon).", "PBEsol+U single point, 2 runs (18 atoms, 12 k-points, spin-polarised): 22 to 26 s each on 4 vCPUs (Intel Xeon).", "PBEsol+U search for the lowest filling of the orbitals (18 atoms, 12 k-points, spin-polarised, light settings): 82 s on 4 vCPUs (Intel Xeon).", "Together these used 82 vCPU-minutes."]}}